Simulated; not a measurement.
{"formula": "MgSeO4", "space_group": "Cmcm", "property": "lattice thermal conductivity", "of": {"temperature_K": 300}, "method": {"name": "the phonons' Boltzmann equation with three-phonon, four-phonon and isotope scattering, and wave-like tunnelling between branches, on forces from r²SCAN", "program": "The DFT code, phono3py 4.13 and FourPhonon 1.3, with our own scripts for the force constants", "known_error": "In our test of r²SCAN near 300 K on 44 crystals that are bonded in three dimensions, it lay typically 13% above single crystals' measured values and 50% above polycrystals', and one in ten was off by a factor of 2."}, "notes": ["The crystal is taken as perfectly ordered, and any mixing of its elements on one kind of site, as in a solid solution, would usually lower the conductivity, and greatly if their masses differ widely.", "The conductivity is a mean over directions, for the perfect lattice as it is at 0 K, whether or not that survives to this temperature.", "The force constants were fitted to the forces in 118 randomly displaced supercells, with Born charges found by perturbation theory with r²SCAN.", "The strongest bonds set the cubic forces' share, which says little of a loosely held atom.", "The carriers' medians are weighted by the heat that each mode carries, and that of the free path needn't be the product of the other two. These medians follow whichever modes still carry the heat, so more scattering can raise them.", "Branches are counted from the lowest at each wavevector.", "The phonons' mesh has 630 wavevectors, and a listed mode's share of the heat is that of all its equivalent wavevectors together. The modes nearest Γ also stand for the longer waves that the mesh misses, so their shares, and those of the lowest frequencies, depend on the mesh.", "Tunnelling between branches is in the conductivity, and is left out of the shares of the heat and of the medians.", "The grains' walls are taken to scatter every phonon. The values by axis within one grain have the bulk crystal's tunnelling.", "An element's sites are numbered in the order in which the structure lists them.", "Wavevectors q are in the reciprocal axes of the conventional cell.", "The remaining notes are on the crystal's structure and ground state.", "The gap in r²SCAN is typically 20 to 30% too narrow, by our tests."], "structure": {"cell": {"a": 5.441, "b": 8.197, "c": 6.504}, "sites": [["Mg", "4a", 0, 0, 0], ["Se", "4c", 0, 0.3517, 0.25], ["O", "8f", 0, 0.2444, 0.0406], ["O", "8g", 0.2472, 0.4717, 0.25]], "relaxed_in": "r²SCAN", "starting_structure": "a calculated one from the Materials Project"}, "values": {"conductivity_W_per_m_K": 8.7, "conductivity_by_axis_W_per_m_K": {"a": 11, "b": 7.7, "c": 7.3}, "isotopically_pure_conductivity_W_per_m_K": 8.8, "conductivity_in_100_nm_grains_W_per_m_K": 6.3, "conductivity_by_axis_within_one_100_nm_grain_W_per_m_K": {"a": 8.0, "b": 5.3, "c": 5.7}, "frequency_below_which_heat_is_carried_in_100_nm_grains_cm-1": {"50%": 106, "90%": 240}, "percent_of_heat_by_the_lowest_three_branches_in_100_nm_grains": 57, "lattice_thermal_diffusivity_mm2_per_s": 3.6, "isochoric_heat_capacity_MJ_per_m3_K": 2.43, "heat_carriers": {"median_free_path_nm": 23, "median_speed_km_per_s": 3.1, "median_lifetime_ps": 7.7, "percent_of_heat_capacity_that_carries_half_the_heat": 2.3}, "frequency_below_which_heat_is_carried_cm-1": {"50%": 90, "90%": 219}, "percent_of_heat_by_frequency_cm-1": {"0 to 50": 21, "50 to 100": 36, "100 to 150": 20, "150 to 200": 10, "200 to 250": 7, "250 to 300": 2, "over 300": 5}, "percent_of_heat_by_branch": {"1": 26, "2": 18, "3": 23, "4": 6, "5": 5, "6": 3, "7 to 36": 19}, "modes_that_carry_the_most_heat": [{"branch": 3, "at": "q = (1/9, 0, 0)", "equivalent_wavevectors": 2, "frequency_cm-1": 50, "speed_km_per_s": 7.2, "lifetime_ps": 30, "percent_of_heat": 2.8}, {"branch": 3, "at": "q = (0, 1/5, 0)", "equivalent_wavevectors": 2, "frequency_cm-1": 44, "speed_km_per_s": 5.3, "lifetime_ps": 41, "percent_of_heat": 2.6}, {"branch": 3, "at": "q = (1/9, 1/5, 0)", "equivalent_wavevectors": 4, "frequency_cm-1": 65, "speed_km_per_s": 6.3, "lifetime_ps": 17, "percent_of_heat": 2.4}, {"branch": 1, "at": "q = (1/9, 0, 1/7)", "equivalent_wavevectors": 4, "frequency_cm-1": 35, "speed_km_per_s": 3.3, "lifetime_ps": 60, "percent_of_heat": 2.2}, {"branch": 1, "at": "q = (1/9, 1/5, 0)", "equivalent_wavevectors": 4, "frequency_cm-1": 38, "speed_km_per_s": 3.5, "lifetime_ps": 45, "percent_of_heat": 1.9}, {"branch": 3, "at": "q = (0, 0, 1/7)", "equivalent_wavevectors": 2, "frequency_cm-1": 36, "speed_km_per_s": 4.6, "lifetime_ps": 40, "percent_of_heat": 1.7}, {"branch": 2, "at": "q = (1/9, 1/5, 1/7)", "equivalent_wavevectors": 8, "frequency_cm-1": 48, "speed_km_per_s": 3.6, "lifetime_ps": 20, "percent_of_heat": 1.6}, {"branch": 3, "at": "q = (1/9, 1/5, 1/7)", "equivalent_wavevectors": 8, "frequency_cm-1": 75, "speed_km_per_s": 5.7, "lifetime_ps": 7.8, "percent_of_heat": 1.5}], "heat_capacity_weighted_anharmonic_linewidth_percent_of_frequency": 1.8, "cubic_forces_at_classical_thermal_displacements_percent_of_harmonic": 14, "four_phonon_percent_of_heat_carrying_phonons_scattering": 5, "tunnelling_percent_of_conductivity": 4}, "ground_state": {"method": "r²SCAN", "program": "dft", "energy_above_hull_meV_per_atom": 0, "magnetic_order": "none"}, "notes_on_the_results": {"notes": ["The conductivity would be 5% higher without four-phonon scattering, and unchanged in the relaxation-time approximation.", "Our own correction for the longest sound waves, which phono3py's mesh samples poorly, gives 11% of the conductivity.", "Tunnelling isn't calculated again for the mean values without four-phonon scattering, with one isotope of each element and in grains, but is held at 0.35 W/(m K).", "By the fitted force constants, the lowest optical mode at Γ is 121 cm⁻¹, moving the atoms mostly along c, with 56% of its kinetic energy on Se and 44% on O (41% on O1); and the lowest mode of the waves that double the cell, at q = (1/2, 1/2, 0), is 91 cm⁻¹, moving the atoms mostly along b, with 48% of its kinetic energy on Se, 37% on O (21% on O1 and 16% on O2) and 15% on Mg.", "A separate calculation of its harmonic spectrum, by frozen waves, found no imaginary mode at its own wavevectors."]}, "run_times": {"this_property": ["Drawing of randomly displaced supercells: 2 s on 4 vCPUs (AMD EPYC).", "r²SCAN single point, 110 runs: from 9 s (36 atoms, 6 k-points) to 32 s (60 atoms, 6 k-points) on 4 vCPUs (AMD EPYC), summing to 37 min.", "r²SCAN single point, 12 runs: from 9 s (48 atoms, 12 k-points) to 15 s (60 atoms, 12 k-points) on 16 vCPUs (AMD EPYC), summing to 2.4 min.", "r²SCAN DFPT permittivity and Born charges with their ground state (12 atoms, 60 k-points, further k-points of its own for the field's response): 11 s on 16 vCPUs (AMD EPYC).", "phono3py and FourPhonon, phonon Boltzmann transport with three-phonon scattering and randomly sampled four-phonon processes, after a fit of force constants to given forces (12 atoms, 630 three-phonon q-points): 11 min on 16 vCPUs (AMD EPYC).", "Together these used 6.2 vCPU-hours."]}}